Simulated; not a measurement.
{"formula": "SrMoF6", "space_group": "R-3", "property": "magnetic ground state among collinear orders", "method": {"name": "r²SCAN+U (U = 2.7 eV on Mo)", "program": "dft", "known_error": "On oxides and halides with a U in our tests, it told rightly whether a magnet has a net moment or is an antiferromagnet in 158 of 184, missed measured ordered moments by 0.3 μB on average, and gave an order to 10 of 11 that really have none. Its competing phases and elements may have used any of our builds. Put on one zero, their energies agreed within 0.13 meV per atom in nine of ten, but about one magnetic run in fifty ended in another state."}, "notes": ["The moments are spins alone, and a site's is that within a sphere whose radius is about 0.4 of its atom's shortest bond. That holds only a third to three quarters of a 4d or 5d ion's spin.", "The gap in r²SCAN+U may be too narrow, but a U on Mo or W can also open a gap in a crystal that is really a metal."], "caution": "Some of these results are doubtful; see the notes after them.", "values": {"magnetic_order": "ferromagnetic", "kind_of_order_is_decided_in_this_method": false, "net_moment_μB_per_formula_unit": 2.0, "magnetisation_T": 0.17, "site_moments_μB": {"Mo": 1.12}, "list_of_orders": [{"order": "parallel spins", "energy_meV_per_magnetic_atom": 0}, {"order": "spins opposed in 2/3 of the Mo–Mo pairs at 5.50 Å and 1/3 at 6.16 Å", "energy_meV_per_magnetic_atom": 0.0}, {"order": "spins opposed in none of the Mo–Mo pairs at 5.50 Å and all at 6.16 Å", "energy_meV_per_magnetic_atom": 0.1}, {"order": "spins opposed in 2/3 of the Mo–Mo pairs at 5.50 Å and 2/3 at 6.16 Å", "energy_meV_per_magnetic_atom": 0.1}]}, "structure": {"cell": {"a": 5.499, "c": 15.843}, "sites": [["Sr", "3a", 0, 0, 0], ["Mo", "3b", 0, 0, 0.5], ["F", "18f", 0.043, 0.3871, 0.2415]], "relaxed_in": "r²SCAN+U (U = 2.7 eV on Mo)", "starting_structure": "a guess, made by putting other elements into another crystal's structure, and relaxing or resizing it with learned potentials"}, "ground_state": {"method": "r²SCAN+U", "program": "dft", "energy_above_hull_meV_per_atom": 14}, "notes_on_the_results": {"notes": ["By their coarse meshes of k-points, the list's energies can be several meV off.", "The lowest orders that were compared lie within 1 meV per magnetic atom of each other, so in this method the crystal would order only below about 10 K, if at all, unless other pairs of spins couple more strongly.", "The crystal lies 14 meV per atom above another structure of this formula, one built by analogy with a form of SrCrF₆, in space group P-1.", "The magnetic order is undecided, since the lowest states are too close to rank with confidence. One of them has opposed spins and no net moment, and the values are for another.", "This is the lowest state found from five collinear starts. The list's distances and energies, per Mo, are from rougher runs with fewer k-points, on the structure relaxed from parallel spins. With the full k-points, and relaxed only where that promised a gain, the best other state lies within 0.1 meV per Mo of it. The gap depends on the order: in r²SCAN+U and on the same k-points, another state, with opposed spins and no net moment, has a gap that is 0.08 eV wider. The list leaves out the state without moments, which lies at +2158.", "The electrons with a U may settle in several states, and this is the lowest that a search found in this cell."]}}